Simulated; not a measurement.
{"formula": "Sr4NiRe2O12", "space_group": "R-3m", "property": "electric field gradients and quadrupole couplings", "method": {"name": "r²SCAN+U (U = 2.4 eV on Ni)", "program": "our DFT code", "known_error": "In our tests on 74 crystals, none a known magnet or with a U, 83 quadrupole couplings lay typically 10% from the measured ones, but small ones can be far off, and in four salts with nearly degenerate d orbitals Fe's Mössbauer splittings were mostly 1.6 to 3 times too large."}, "notes": ["The gradients are for atoms at rest. Vzz is the tensor's principal value of largest size. A coupling is the size of eQVzz/h, for the isotope's tabulated quadrupole moment Q (Stone, IAEA, INDC(NDS)-0833, 2021). A site's number counts its element's sites in the structure's order. The gradients are calculated with harder PAW data than usual, which can change the gradients at elements other than Re by about a tenth.", "Spin–orbit coupling is left out, which can move the gradients at and beside Re. In our tests it moved some heavy elements' by next to nothing, and Bi's in Bi₂Se₃ by over half.", "The gradient at Ni is less sure than the known error says. In our repeats of gradients over 0.3 × 10²¹ V/m² that passed our other checks, our DFT code's and VASP's sizes differed by over a quarter at 17 of 48 sites of Ni and 12 of 44 of Ir, against 4% of all others.", "The gradients are those of the magnetic state, whose order, uneven filling of the orbitals or slight distortion can give a site a gradient or an asymmetry that the structure's symmetry forbids. Where it makes a site's atoms differ, the largest is given. An NQR line leaves out the hyperfine field of that order, which would split it.", "The remaining notes are on the crystal's structure and ground state.", "In our tests on oxides of divalent Mn or Ni, the gap in r²SCAN with a U was mostly too narrow, by up to 1.8 eV.", "With spin–orbit coupling a gap in r²SCAN+U is usually too narrow, so it needn't be nearer the real one than the gap without.", "r²SCAN+U can choose the wrong magnetic order, or give one to a crystal that really has none."], "caution": "The crystal's structure or ground state is in some doubt; see the notes after the results.", "values": {"sites": {"Sr1": {"Vzz_1e21_V_per_m2": -0.86, "asymmetry": 0.0, "isotope": "87Sr", "quadrupole_coupling_size_MHz": 6.35, "highest_NQR_line_MHz": 1.06}, "Sr2": {"Vzz_1e21_V_per_m2": -0.62, "asymmetry": 0.0, "isotope": "87Sr", "quadrupole_coupling_size_MHz": 4.55, "highest_NQR_line_MHz": 0.758}, "Ni": {"Vzz_1e21_V_per_m2": -0.109, "asymmetry": 0.0, "isotope": "61Ni", "quadrupole_coupling_size_MHz": 0.429, "highest_NQR_line_MHz": 0.214}, "Re": {"Vzz_1e21_V_per_m2": 3.79, "asymmetry": 0.0, "Vzz_axis": "along c", "isotope": "187Re", "quadrupole_coupling_size_MHz": 178, "highest_NQR_line_MHz": 53.4}, "O1": {"Vzz_1e21_V_per_m2": 4.46, "asymmetry": 0.09, "isotope": "17O", "quadrupole_coupling_size_MHz": 2.76, "highest_NQR_line_MHz": 0.827}, "O2": {"Vzz_1e21_V_per_m2": -1.56, "asymmetry": 0.56, "isotope": "17O", "quadrupole_coupling_size_MHz": 0.963, "highest_NQR_line_MHz": 0.274}}}, "structure": {"cell": {"a": 5.525, "c": 26.781}, "sites": [["Sr", "6c", 0, 0, 0.1319], ["Sr", "6c", 0, 0, 0.292], ["Ni", "3a", 0, 0, 0], ["Re", "6c", 0, 0, 0.4206], ["O", "18h", 0.1594, 0.8406, 0.6231], ["O", "18h", 0.1622, 0.8378, 0.4563]], "relaxed_in": "r²SCAN+U (U = 2.4 eV on Ni)", "starting_structure": "a calculated one from the Open Quantum Materials Database"}, "ground_state": {"method": "r²SCAN+U", "program": "our DFT code", "energy_above_hull_meV_per_atom": 0, "magnetic_order": "ferromagnetic", "kind_of_order_is_decided_in_this_method": false}, "notes_on_the_results": {"notes": ["By Löwdin's projections, Re's d orbitals hold 4.52 electrons, and dxy + dx²−y² − (dxz + dyz)/2 − dz² is 0.00, with z along the axis of Vzz. These counts move charge from anions to cations, so they compare only between sites with like neighbours, and to about 0.03 electron. A positive imbalance makes Vzz more positive, but uneven p orbitals, which aren't counted, often outweigh it.", "The remaining notes are on the crystal's structure and ground state.", "The magnetic order is undecided, since the lowest states are too close to rank with confidence."]}, "run_times": {"this_property": ["Our DFT code, r²SCAN+U single point with electric field gradients (19 atoms, 196 k-points, spin-polarised, 800 eV cutoff): 24 s on 16 vCPUs (AMD EPYC).", "Our DFT code, r²SCAN+U single point (19 atoms, 196 k-points, spin-polarised): 20 s on 16 vCPUs (AMD EPYC).", "Together these used 12 vCPU-minutes."]}}